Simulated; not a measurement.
{"title": "Be dissolved in IrO₂", "series": ["Be in conducting borides, oxides and phosphides, between the sites", "Be in conducting borides, oxides and phosphides, on a metal's site", "Be in conducting borides, oxides and phosphides, on a non-metal's site", "Guests in IrO₂, between the sites", "Guests in IrO₂, on the Ir site", "Guests in IrO₂, on the O site"], "method": "Plane-wave PAW DFT in our DFT code, in a neutral periodic cell of the ideal crystal, of fixed size, at 0 K, with no zero-point energy or spin–orbit coupling. The learned potential PET-MAD-S 1.6 proposed starting structures, and gives none of the values. r²SCAN relaxed them with quicker settings: a 2×2×2 k-mesh, a smearing of 0.2 eV, coarser grids, larger cores for a host's late metals, and plane waves that fade out around 390 eV. r²SCAN's energies are single points at those structures, on a 5×5×5 mesh (interpolated from a coarser one) with that cutoff at 570 eV and a search for lower electronic and magnetic states, and are extrapolated from a smearing of 0.1 eV to none. PBEsol, RPBE and optB86b-vdW gave single points on the coarse mesh, with spin only where r²SCAN has moments and with those structures stretched to each one's own lattice, and take r²SCAN's correction for the mesh.", "definitions": "A solution energy is that of putting one guest atom in the crystal, and is positive where that costs energy. The guest comes from hexagonal close-packed Be. A removed host atom goes to a reservoir at either of two limits. Each is where the host meets that pure element (face-centred cubic Ir; O₂ gas) or, if that comes first, where the other element's vacancies cost nothing. Each method has its own limits, which are named as in r²SCAN. These are outer bounds, which ignore antisites, the host's other compounds and any that the guest would form. A relaxation volume is by how much the defect would swell the crystal at a fixed shape (which the bulk modulus also assumes), from the cell's pressure. The strain energy is roughly what that swelling would take off the solution energy, and hasn't been taken off. A route's highest saddle includes the making of any vacancy, and so is its activation energy in equilibrium, along its easiest direction. Routes and sites that aren't listed aren't compared, and may be lower.", "known_errors": "These solution energies haven't been checked against measurements. Interstitials' barriers in compounds haven't been checked against measurements. In compounds, activation energies were on average 51% off the measured ones, and 9 of 10 were too high. That misses our mark for the values. In tests, a final mesh 1.6 times as dense moved 9 solution energies by 0.03 eV on average (0.9% of their size, and 0.06 eV at most). Cells of twice the size moved 15 solution energies by 0.05 eV on average (1.4% of their size, and 0.19 eV at most). VASP in our DFT code's place moved 9 solution energies by 0.01 eV on average (0.3% of their size, and 0.03 eV at most).", "doubts": ["Some of these results are doubtful; see the notes after them."], "host": {"name": "IrO₂", "structure": "rutile", "space_group": "P4_2/mnm (136)", "r²SCAN lattice constants, Å": [4.488, 4.488, 3.161], "r²SCAN bulk modulus, GPa": 305, "supercell": "144 sites, at least 12.69 Å from their images", "formation energy, eV per atom": {"r²SCAN": -0.95, "PBEsol": -0.88, "RPBE": -0.61, "optB86b-vdW": -0.95}, "r²SCAN mean Bader charges, e": {"Ir": 1.86, "O": -0.93}, "r²SCAN chemical potentials, in eV from the pure elements'": {"Ir-rich": {"Ir": 0.0, "O": -1.43}, "O-rich": {"Ir": -2.86, "O": 0.0}}}, "sites": {"on the Ir site": {"solution energy, eV": {"against pure Ir": {"r²SCAN": -2.16, "PBEsol": -2.48, "RPBE": -2.59, "optB86b-vdW": -2.57}, "Ir-rich": {"r²SCAN": -2.16, "PBEsol": -2.48, "RPBE": -2.59, "optB86b-vdW": -2.57}, "O-rich": {"r²SCAN": -5.02, "PBEsol": -5.14, "RPBE": -4.42, "optB86b-vdW": -5.41}}, "agreement": "r²SCAN, PBEsol, RPBE and optB86b-vdW put its value against pure Ir from -2.59 to -2.16 eV, a spread of 20% of r²SCAN's value.", "in r²SCAN": {"guest's nearest atoms' distances, Å": {"O": [1.66, 1.73, 1.73]}, "guest's Bader charge, e": 1.79, "guest's Bader volume, Å³": 1.7, "guest's moment, μB": 0.0, "relaxation volume, Å³": -6.8, "those distances in the perfect crystal, Å": {"O": [1.96, 1.96, 1.99, 1.99, 1.99, 1.99]}, "guest's distance from the site, Å": 0.4, "largest move of a host atom, Å": 0.13, "strain energy of the fixed cell, eV": 0.03, "atoms around the guest (x y z from it, Å)": "O 1.34 0.97 0.00; O -0.81 0.45 1.46; O -0.81 0.45 -1.46; O 0.87 -1.25 1.54; O 0.87 -1.25 -1.54; O -1.40 -1.80 0.00; O -1.39 2.71 0.00; Ir 0.01 -0.41 3.07; Ir 0.01 -0.41 -3.07; O -3.10 0.98 0.00; Ir -2.22 1.82 1.57; Ir -2.22 1.82 -1.57; Ir 2.23 1.84 1.57; Ir 2.23 1.84 -1.57"}}, "on the O site": {"solution energy, eV": {"against pure O": {"r²SCAN": 1.81, "PBEsol": 2.06, "RPBE": 1.43, "optB86b-vdW": 1.95}, "Ir-rich": {"r²SCAN": 0.38, "PBEsol": 0.73, "RPBE": 0.51, "optB86b-vdW": 0.53}, "O-rich": {"r²SCAN": 1.81, "PBEsol": 2.06, "RPBE": 1.43, "optB86b-vdW": 1.95}}, "agreement": "r²SCAN, PBEsol, RPBE and optB86b-vdW put its value against pure O from 1.43 to 2.06 eV, a spread of 35% of r²SCAN's value.", "in r²SCAN": {"guest's nearest atoms' distances, Å": {"O": [1.61, 1.61, 1.66]}, "guest's Bader charge, e": 1.71, "guest's Bader volume, Å³": 1.5, "guest's moment, μB": 0.0, "relaxation volume, Å³": 1.9, "those distances in the perfect crystal, Å": {"Ir": [1.96, 1.99, 1.99], "O": [2.43]}, "guest's distance from the site, Å": 1.84, "largest move of a host atom, Å": 0.2, "strain energy of the fixed cell, eV": 0.0, "atoms around the guest (x y z from it, Å)": "O -0.75 -1.23 -0.72; O 0.75 1.26 -0.67; O -1.22 0.76 0.83; Ir 0.14 -2.16 0.90; Ir 2.30 -0.05 -0.63; Ir -2.33 0.05 -0.75; Ir 0.02 2.36 0.89; O 1.44 -0.86 -2.28; O -1.43 0.90 -2.32; O -0.81 -1.37 2.46; O 0.87 1.43 2.43; Ir 0.04 -2.22 -2.31; Ir -0.02 2.26 -2.31; Ir 2.22 0.00 2.35; O 0.92 -3.05 -0.71; Ir -2.22 -0.01 2.45; O -3.10 -0.83 0.86; O -0.85 3.14 -0.72; O 3.13 0.87 0.86"}}, "added, as an interstitial": {"solution energy, eV": {"r²SCAN": -2.05, "PBEsol": -1.54, "RPBE": -1.65, "optB86b-vdW": -1.75}, "agreement": "r²SCAN, PBEsol, RPBE and optB86b-vdW put it from -2.05 to -1.54 eV, a spread of 25% of r²SCAN's value.", "in r²SCAN": {"form": "The guest lies off the sites, 1.81 Å from the nearest.", "guest's nearest atoms' distances, Å": {"O": [1.64, 1.64, 1.64, 1.64]}, "guest's Bader charge, e": 1.75, "guest's Bader volume, Å³": 1.3, "guest's moment, μB": 0.0, "relaxation volume, Å³": 7.0, "atoms around the guest (x y z from it, Å)": "O 1.24 -0.75 0.77; O -0.75 -1.24 -0.77; O 0.75 1.24 -0.77; O -1.24 0.75 0.77; Ir 2.34 -0.02 -0.82; Ir -0.02 -2.34 0.82; Ir -2.34 0.02 -0.82; Ir 0.02 2.34 0.82; O 0.88 1.44 2.39; O -0.88 -1.44 2.39; O 1.44 -0.88 -2.39; O -1.44 0.88 -2.39; Ir 2.24 0.03 2.38; Ir -2.24 -0.03 2.38; Ir 0.03 -2.24 -2.38; Ir -0.03 2.24 -2.38; O 3.12 0.86 0.79; O -3.12 -0.86 0.79; O 0.86 -3.12 -0.79; O -0.86 3.12 -0.79", "strain energy of the fixed cell, eV": 0.03}}}, "compared": {"Ir-rich": {"lowest of these sites": {"r²SCAN": "Ir site", "PBEsol": "Ir site", "RPBE": "Ir site", "optB86b-vdW": "Ir site"}, "each route's highest saddle over the guest on its lowest site, eV": {"as an interstitial": {"r²SCAN": 1.12, "PBEsol": 1.88, "RPBE": 1.86, "optB86b-vdW": 1.78}, "by Ir vacancies": {"r²SCAN": 7.61, "PBEsol": 6.66, "RPBE": 5.4, "optB86b-vdW": 6.66}}, "lowest of these routes": {"r²SCAN": "as an interstitial", "PBEsol": "as an interstitial", "RPBE": "as an interstitial", "optB86b-vdW": "as an interstitial"}}, "O-rich": {"lowest of these sites": {"r²SCAN": "Ir site", "PBEsol": "Ir site", "RPBE": "Ir site", "optB86b-vdW": "Ir site"}, "each route's highest saddle over the guest on its lowest site, eV": {"as an interstitial": {"r²SCAN": 3.97, "PBEsol": 4.53, "RPBE": 3.68, "optB86b-vdW": 4.61}, "by Ir vacancies": {"r²SCAN": 4.76, "PBEsol": 4.01, "RPBE": 3.58, "optB86b-vdW": 3.82}}, "lowest of these routes": {"r²SCAN": "as an interstitial", "PBEsol": "by Ir vacancies", "RPBE": "by Ir vacancies", "optB86b-vdW": "by Ir vacancies"}}}, "notes_on_the_results": {"doubts": ["The route by Ir vacancies has doubts, which its own record lists."]}, "run_times": ["r²SCAN relaxation of the perfect supercell, in our DFT code (144 atoms): 59 s on 16 vCPUs (AMD EPYC).", "r²SCAN single points at the full cutoff, on the fine mesh with a search for lower electronic states, and on the coarse mesh, in our DFT code (144 atoms): 539 s on 32 vCPUs (AMD EPYC).", "single points in PBEsol, RPBE, optB86b-vdW, in our DFT code (144 atoms): 159 s on 8 vCPUs (AMD EPYC).", "relaxations of a reference crystal or molecule in each functional, in our DFT code, 8 runs (1 to 6 atoms): 8 to 46 s each on 8 vCPUs (AMD EPYC).", "a search for single sites' forms with the learned potential PET-MAD-S 1.6, which only proposes structures, 2 runs (144 atoms): 207 to 230 s each on 4 vCPUs (Intel Xeon).", "r²SCAN relaxations of one site, in our DFT code, 2 runs (144 atoms): 135 to 357 s each on 8 vCPUs (AMD EPYC 9755).", "r²SCAN single points at the full cutoff, on the fine mesh with a search for lower electronic states, and on the coarse mesh, in our DFT code, 5 runs (144 to 145 atoms): 49 to 65 s each on one H100.", "single points in PBEsol, RPBE, optB86b-vdW, in our DFT code, 3 runs (144 to 145 atoms): 11 to 24 s each on one H100.", "a search for forms and paths with the learned potential PET-MAD-S 1.6, which only proposes structures (145 atoms): 617 s on 8 vCPUs (AMD EPYC).", "a stretch of the search for the lowest path, which is many r²SCAN relaxations and elastic bands, in our DFT code (145 atoms): 77 s on one H100."]}